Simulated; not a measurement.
{"formula": "Cs2KNaH4", "space_group": "P2/m", "property": "effective masses", "method": {"name": "r²SCAN without spin–orbit coupling or phonons, as the bare bands' conductivity masses, averaged over each edge's carriers at 300 K", "program": "The DFT code and BoltzTraP2 26.3.1", "known_error": "In our tests against HSE06 with spin–orbit coupling, r²SCAN's mean masses were 8% off for the electrons of 12 semiconductors and 13% off for the holes of nine, which were mostly too light."}, "notes": ["A carrier's mass is the harmonic mean over directions.", "The distance to the next band is the least at one k-point, among the states within 0.1 eV of the edge.", "The remaining notes are on the crystal's structure and ground state.", "The gap in r²SCAN is typically 20 to 30% too narrow, by our tests."], "values": {"electron_mass_mₑ": 0.51, "electron_masses_by_direction_mₑ": {"at 3° from the normal to the bc plane": 0.44, "along b": 0.45, "at 3° from c": 0.75}, "electron_density_of_states_mass_mₑ": 0.53, "effective_density_of_conduction_states_at_300_K_per_cm3": 9.6e+18, "conduction_bottom_at": "Γ", "distance_to_the_next_conduction_band_eV": 0.52, "hole_mass_mₑ": 1.4, "hole_masses_by_direction_mₑ": {"at 14° from the normal to the ab plane": 0.91, "along b": 1.6, "at 14° from a": 2.3}, "hole_density_of_states_mass_mₑ": 2.8, "effective_density_of_valence_states_at_300_K_per_cm3": 1.2e+20, "valence_top_at": "Γ", "distance_to_the_next_valence_band_eV": 0.08}, "structure": {"cell": {"a": 6.99, "b": 4.093, "c": 7.275, "beta": 108.33}, "sites": [["Cs", "1a", 0, 0, 0], ["Cs", "1e", 0.5, 0.5, 0], ["K", "1f", 0, 0.5, 0.5], ["Na", "1g", 0.5, 0, 0.5], ["H", "2m", 0.2556, 0, 0.7087], ["H", "2n", 0.2713, 0.5, 0.2898]], "relaxed_in": "r²SCAN", "starting_structure": "a calculated one from the Alexandria database"}, "ground_state": {"method": "r²SCAN", "program": "dft", "energy_above_hull_meV_per_atom": 66, "magnetic_order": "none"}, "run_times": {"this_property": ["r²SCAN single point with band energies (8 atoms, 54 k-points, bands at 78 k-points): 21 s on 4 vCPUs (Intel Xeon).", "r²SCAN single point with band energies, 4 runs (8 atoms, 54 k-points): from 5 s (bands at 262 k-points) to 15 s (bands at 320 k-points) on 16 vCPUs (Intel Xeon), summing to 35 s.", "BoltzTraP2, band interpolation and Boltzmann transport (8 atoms, 4 bands, 599 irreducible k-points): 5 s on 4 vCPUs (AMD EPYC).", "Together these used 11 vCPU-minutes."]}}